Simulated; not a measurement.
{"property": "capture of carriers at a defect's level", "host": "monoclinic HfO₂", "formula": "HfO2", "space_group": "P2_1/c", "defect": "Si on a site of Hf next to W on a site of Hf", "symbol": "Si_Hf–W_Hf", "level": "(+1/0)", "method": "Every value is calculated by DFT, and not measured, in our plane-wave PAW DFT code. Each is under its method's name: the screened hybrid HSE06; DD-r²SCAN, which is r²SCAN with a share of 1/ε∞ = 0.22 of unscreened exact exchange; the middle-range hybrid HISS; or plain r²SCAN, whose gap is too narrow. The cell has 144 sites, on r²SCAN's lattice, with one mean-value k-point and smooth cutoffs centred on 510 eV (HSE06 and HISS) and 540 eV (DD-r²SCAN and r²SCAN). Each charge's start came from a search of many sites, shapes and spins in r²SCAN and HSE06, on an earlier build. HSE06 relaxed those starts. To find two states that a downhill path joins, one charge's structure is then given the other charge and relaxed. Each method relaxed both states at those spins, and followed each along the line through the minima, with closed shells kept unpolarised. Lower electronic states were searched for at both minima's structures, and not at the other points. The points take a looser SCF tolerance than the default, which moved a test's energy by under 0.2 meV. Where the carrier leaves its orbital on the defect, the difference of the two curves is extended as a straight line. Levels have Kumagai and Oba's correction (Phys. Rev. B 89, 195205), and count from that method's own band edges. The ions beyond the cell are added, as a second vibration that a point charge displaces, to the relaxation energies, Huang–Rhys factors, light, barriers and cross-sections. Cross-sections follow Alkauskas, Yan and Van de Walle (Phys. Rev. B 90, 075202), on each method's anharmonic curves. All take HSE06's electron–phonon coupling with the bands within 26 meV of the edge, uncorrected for the cell's charge, and a point charge's Sommerfeld factor at HSE06's harmonic mean mass. That analysis is by our own code. There is no spin–orbit coupling, dispersion term, vibrational entropy or narrowing of the gap by vibrations.", "lab_check": {"result": "This kind missed most of the marks that were set before it was compared with measurements. Only its levels passed. The figures are HSE06's, mostly for Si, Ge and GaN, and no gate oxide or silicon nitride was checked.", "levels": "Passed in HSE06 and DD-r²SCAN, and missed in the other two. 55 of 57 were found, and missed by 0.13 eV on average (10% of the gap), and by up to 0.67. DD-r²SCAN's missed by 0.13, HISS's by 0.18 and r²SCAN's by 0.28. Differences within a host missed by 0.14 eV, which is 90% of their mean size, though those over 0.2 eV had the right sign in 93% of pairs. The only three in oxides (Ga₂O₃ and ZnO) were all about 0.4 eV too shallow (34 to 71% of their depth). HSE06's gaps of GaN and AlN are 8% too narrow, and the other hybrids' 5 to 16% too wide. Oxides' gaps may be further off.", "relaxation_energies": "Missed. 20 were too large by 0.17 eV on average (53% of the measured mean), as an offset and not a factor, and the other hybrids' were larger still. In GaN about 0.07 eV of that comes from how the measured ones are defined. Changes within a host were good to 28%, and those over 0.1 eV had the right sign in 96% of pairs. Ten phonon energies were 37% too low, largely as they leave out the ions beyond the cell.", "light": "Missed. All 16 energies were too low, by 0.45 eV on average (17%; DD-r²SCAN's missed by 12% and HISS's by 11%) and by up to 1.3 in ZnO, though changes over 0.2 eV within a host all had the right sign. Ten widths in GaN were within 11% on average, but their order was unreliable.", "cross_sections": "Missed badly. 30 of 44 got a value. The 16 that release under three times their relaxation energy were off by a median factor of 10, and by up to 10⁵. The other 14 were off by a median factor of about 6,000, and by up to 10¹⁰ or more, nearly all too low, as were all 7 at attractive centres.", "barriers": "Missed. The cross-sections' own had a value for only 11, which missed by 0.02 eV on average, or as much as their size. Of the 16 classical barriers on the curves, 8 were under 0.1 eV, and the rest were 0.12 to 2.3 eV. So a high barrier or a small cross-section here doesn't show that the real capture is slow."}, "known_error": "A random sample, of 69 levels of 25 defects, was repeated in HSE06 in a cell about twice as large, at one k-point. In gaps over 2 eV the levels moved by 0.3% of the gap on average, the relaxation energies by 1.5% of their mean and the barriers by 5% of theirs. In narrower gaps those were 1.3%, 7% and 27%, the last mostly in a few cases. Cross-sections typically moved under twofold, but at worst by over 10⁵ (in Ge). By the later, fuller set of those repeats, about one in nine distances between the minima, and one in seven Huang–Rhys factors, moved by 10% or more. Searching 26 crossings in all coordinates changed their barriers by about 20% of their mean, and lowered 5 by over 0.1 eV. In a small cell, VASP's HSE06 repeated 172 sums of the two relaxation energies to 0.3% of their mean in the wider gaps, and to 0.5% in the narrower. In one more it ended in another electronic state, and was 55% higher. A barrier that rests on an extended curve is rough. Searching 61 defects again, with three times the random moves, found a lower state at 7 of their 183 stable charges (4%).", "definitions": "Q is the mass-weighted distance along the straight line from the higher charge's minimum (x = 0) to the lower's (x = 1). A charge's relaxation energy is its energy at the other's structure above its own minimum. Its phonon energy is from the cell's curvature along Q about that minimum, and its Huang–Rhys factor counts the phonons in its relaxation. A barrier on the curves is the least classical energy at which the two states meet, with the carrier at its band's edge. Tunnelling or a crossing off the line can make a real activation energy far lower, and a repulsive centre's field adds to it. Marcus's is (released − λ)²/4λ, for the mean relaxation energy λ, where the two are within twofold. A capture is inverted if it releases more than the final charge's relaxation energy. Light's energies are vertical ones, between the level and that band's edge. They're given where they lie in the gap and both charges keep the carrier on the defect, and don't show that it glows. A width is at half height, for a Gaussian. It takes one vibration along the line for all those in the cell, and so is narrower than they would give wherever soft and stiff ones both take part. A cross-section is for direct capture by many phonons alone, into one final structure, and is the coefficient over √(3kT/m), with the density-of-states mass. It leaves out capture through excited or hydrogen-like states, other vibrations, Auger capture and light, so a real one can be far larger. The carrier is taken to be in its band, though many oxides trap holes by themselves. A host's atom between the sites, with an empty site beside it, has sometimes just swung aside by about 1 Å, with its bonds whole. A small v is a vacancy.", "notes_with_values_in_HSE06_unless_they_name_another_method": ["In this host HSE06 traps a hole with no defect, about 0.11 eV from its band's edge. So a defect binds one only by as much as its level is deeper than that.", "Some of these results are doubtful; see the notes after them."], "band_gap_eV": {"HSE06": 5.72, "DD-r²SCAN": 6.58, "HISS": 6.58, "r²SCAN": 4.59}, "level_above_valence_band_eV": {"HSE06": 3.35, "DD-r²SCAN": 3.65, "HISS": 3.77, "r²SCAN": 2.67}, "distance_between_the_minima_u½Å": {"HSE06": 1.71, "DD-r²SCAN": 1.7, "HISS": 1.63, "r²SCAN": 1.7}, "longest_move_of_an_atom_Å": {"HSE06": 0.11, "DD-r²SCAN": 0.12, "HISS": 0.11, "r²SCAN": 0.11}, "part_of_each_relaxation_energy_from_ions_beyond_the_cell_eV": 0.28, "states": [{"charge": 1, "net_spin_μB": 1, "structure_in_HSE06": "One Si lies 0.53 Å from a 7-fold site of Hf, with 4 O at 1.64 to 1.72 Å. One W lies on a 7-fold site of Hf, with 7 O at 1.94 to 2.37 Å. Those two atoms are 3.68 Å apart.", "relaxation_energy_eV": {"HSE06": 0.9, "DD-r²SCAN": 0.94, "HISS": 0.98, "r²SCAN": 0.83}, "phonon_energy_meV": {"HSE06": 43, "DD-r²SCAN": 45, "HISS": 48, "r²SCAN": 41}, "Huang_Rhys_factor": {"HSE06": 18.0, "DD-r²SCAN": 18.0, "HISS": 18.0, "r²SCAN": 16.0}}, {"charge": 0, "net_spin_μB": 2, "structure_in_HSE06": "One Si lies 0.53 Å from a 7-fold site of Hf, with 4 O at 1.64 to 1.72 Å. One W lies on a 7-fold site of Hf, with 7 O at 2.03 to 2.36 Å. Those two atoms are 3.65 Å apart.", "relaxation_energy_eV": {"HSE06": 0.93, "DD-r²SCAN": 0.97, "HISS": 1.01, "r²SCAN": 0.85}, "phonon_energy_meV": {"HSE06": 42, "DD-r²SCAN": 44, "HISS": 47, "r²SCAN": 40}, "Huang_Rhys_factor": {"HSE06": 19.0, "DD-r²SCAN": 19.0, "HISS": 19.0, "r²SCAN": 18.0}}], "electron_capture": {"reaction": "Si_Hf–W_Hf(+1) + e⁻ → Si_Hf–W_Hf(0)", "centre": "attractive", "energy_released_eV": {"HSE06": 2.37, "DD-r²SCAN": 2.93, "HISS": 2.81, "r²SCAN": 1.91}, "Marcus's_barrier_eV": {"HSE06": 0.58, "DD-r²SCAN": 1.02, "HISS": 0.83, "r²SCAN": 0.34}, "emitted_light_eV": {"HSE06": 1.44, "DD-r²SCAN": 1.96, "HISS": 1.8, "r²SCAN": 1.06}, "its_width_at_0_K_eV": {"HSE06": 0.53, "DD-r²SCAN": 0.55, "HISS": 0.57, "r²SCAN": 0.51}, "absorbed_light_that_frees_the_carrier_eV": {"HSE06": 3.28, "DD-r²SCAN": 3.86, "HISS": 3.79, "r²SCAN": 2.74}, "doubts_on_the_cross_section": "The coupling along the line is very weak, as it is where symmetry forbids it, so other vibrations, or a band just past the edge, may carry the capture. An attractive centre often captures much faster through its hydrogen-like states.", "direct_multiphonon_cross_section_at_300_K_cm²": {"HSE06": 1.1e-22, "DD-r²SCAN": "under 1e-24", "HISS": 2.1e-24, "r²SCAN": 7.1e-21}, "in_HSE06": {"coupling_eV_per_u½Å": 0.001, "coupling_taken_at": "Si_Hf–W_Hf(+1)", "Sommerfeld_factor_at_300_K": 10.0, "coefficient_at_300_K_cm³_per_s": 1e-15, "cross_section_cm²": {"150 K": 4.3e-23, "450 K": 4.7e-22}, "its_activation_energy_near_300_K_eV": 0.07}}, "hole_capture": {"reaction": "Si_Hf–W_Hf(0) + h⁺ → Si_Hf–W_Hf(+1)", "centre": "neutral", "energy_released_eV": {"HSE06": 3.35, "DD-r²SCAN": 3.65, "HISS": 3.77, "r²SCAN": 2.67}, "barrier_rests_on_an_extended_curve_in": "HSE06, DD-r²SCAN, HISS and r²SCAN", "Marcus's_barrier_eV": {"HSE06": 1.61, "DD-r²SCAN": 1.91, "HISS": 1.94, "r²SCAN": 1.0}, "emitted_light_eV": {"HSE06": 2.44, "DD-r²SCAN": 2.72, "HISS": 2.79, "r²SCAN": 1.85}, "its_width_at_0_K_eV": {"HISS": 0.54}, "absorbed_light_that_frees_the_carrier_eV": {"HSE06": 4.28, "DD-r²SCAN": 4.62, "HISS": 4.77, "r²SCAN": 3.53}, "doubts_on_the_cross_section": "In HSE06 the capture releases over three times its relaxation energy, where one vibration gives far too little, and other routes usually take over.", "direct_multiphonon_cross_section_at_300_K_cm²": {"HSE06": "under 1e-24", "DD-r²SCAN": "under 1e-24", "HISS": "under 1e-24", "r²SCAN": 4.2e-24}, "in_HSE06": {"coupling_eV_per_u½Å": 0.0051, "coupling_taken_at": "Si_Hf–W_Hf(+1)", "Sommerfeld_factor_at_300_K": 1.0}}, "agreement_between_methods": {"the_level_lies": {"in the gap's upper half": "HSE06, DD-r²SCAN, HISS and r²SCAN"}, "the_lower_barrier_on_the_curves_is": {"the electron's": "HSE06, DD-r²SCAN, HISS and r²SCAN"}, "the_electron's_capture_is": {"inverted": "HSE06, DD-r²SCAN, HISS and r²SCAN"}, "the_hole's_capture_is": {"inverted": "HSE06, DD-r²SCAN, HISS and r²SCAN"}, "range_of_λ_among_the_hybrids_as_percent_of_its_mean": 8}, "atoms_in_HSE06": {"orbital_that_takes_the_carrier": "By Löwdin's projections at x = 0.5 and one k-point, which can make like atoms differ, it has 71% on W1 (mostly d), and 1% on the half of the atoms that is furthest from the defect.", "bonds_and_near_distances_that_change_most_Å_from_+1_to_0": ["O5–W1 1.935 → 2.027", "Hf1–O6 2.225 → 2.136", "O6–W1 1.946 → 2.027", "O7–W1 1.967 → 2.045", "O9–W1 2.072 → 2.138", "O5–Hf2 2.096 → 2.030"], "columns": "atom | place at x = 0, in Å from the defect's middle | move to x = 1, in Å | moments at x = 0 and 1, in μB | Bader charges likewise", "nearest_atoms": ["Si1 | 1.36 1.22 0.15 | 0.00 0.01 0.01 | 0.00 0.01 | 3.27 3.27", "W1 | -1.36 -1.22 -0.15 | 0.06 -0.01 -0.02 | 0.76 1.54 | 2.89 2.50", "O1 | 2.63 0.22 0.43 | 0.01 0.01 0.00 | 0.00 0.00 | -1.53 -1.53", "O2 | 1.96 2.59 -0.57 | 0.00 0.01 0.01 | 0.00 0.00 | -1.55 -1.55", "O3 | 0.33 0.29 -0.83 | 0.01 0.03 0.00 | 0.02 0.03 | -1.52 -1.54", "O4 | 1.44 1.79 1.77 | 0.01 0.02 0.00 | 0.00 0.00 | -1.52 -1.52", "O5 | -2.56 0.17 0.48 | 0.01 0.06 0.00 | 0.04 0.06 | -1.26 -1.31", "O7 | -2.98 -2.31 -0.43 | -0.01 -0.04 -0.04 | 0.04 0.04 | -1.28 -1.31", "O8 | -0.45 -0.42 1.45 | 0.04 0.02 0.03 | 0.02 0.04 | -1.29 -1.32", "O9 | -0.79 -2.76 1.11 | 0.03 -0.05 0.05 | 0.02 0.04 | -1.34 -1.36", "O10 | -0.28 -2.69 -1.40 | 0.01 -0.07 -0.01 | 0.02 0.04 | -1.38 -1.39", "Hf1 | -3.78 -1.70 -2.37 | 0.02 0.01 0.01 | 0.00 0.01 | 2.79 2.78", "Hf2 | -4.28 1.32 0.20 | 0.04 -0.01 0.00 | 0.01 0.01 | 2.77 2.76"]}, "curves_in_HSE06": {"columns": "x | Q in u½Å | the cell's energy in eV above its own minimum, of Si_Hf–W_Hf(+1) | of Si_Hf–W_Hf(0). Brackets mark a point that the curve leaves out, as one charge's electrons are changing their state there or before it, and a dash one that wasn't obtained.", "points": ["-1.91 | -3.27 | 2.608 | –", "-1.42 | -2.43 | 1.408 | (3.708)", "-0.94 | -1.61 | 0.607 | 2.436", "-0.46 | -0.79 | 0.145 | 1.387", "0.00 | 0.00 | 0.000 | 0.645", "0.25 | 0.43 | 0.041 | 0.361", "0.50 | 0.86 | 0.162 | 0.160", "0.75 | 1.29 | 0.361 | 0.040", "1.00 | 1.71 | (0.620) | 0.000", "1.47 | 2.52 | (1.278) | 0.138", "1.98 | 3.39 | (2.278) | 0.596", "2.51 | 4.30 | (3.607) | 1.395", "3.07 | 5.26 | (5.330) | 2.595"]}, "host_crystal": {"primitive_cell_Å": ["5.1136 0.0000 -0.0068", "0.0000 5.1816 0.0000", "-0.8647 0.0000 5.2237"], "supercell_matrix": [[-1, 2, -1], [1, 2, 1], [2, -1, -1]], "nearest_image_Å": 12.4, "means_over_directions_in_r²SCAN": {"optical_permittivity": 4.55, "static_permittivity": 17.6, "mean_longitudinal_optical_phonon_meV": 83}, "masses_of_one_band_and_valley_in_HSE06": {"electron": {"density_of_states": 1.6, "harmonic_mean": 1.3}, "hole": {"density_of_states": 3.1, "harmonic_mean": 2.7}}}, "notes_on_the_results": {"notes_with_values_in_HSE06_unless_they_name_another_method": ["This Si_Hf–W_Hf(+1) lies 0.51 eV above the lowest that was found at that charge, and so is metastable. The level between the two charges' lowest states is at 3.86 eV from the valence band's edge.", "In HSE06, DD-r²SCAN and r²SCAN the carrier changes its orbital on the defect between the minima. The curves keep to one orbital, so barriers beyond that change are less sure."]}, "run_times": ["HSE06 relaxation and search for lower electronic states in our DFT code, 4 runs (144 atoms): 37 to 54 s each on one H100.", "HSE06 in our DFT code: both charges' relaxations, the points of both curves, and the searches for lower electronic states (144 atoms): 359 s on one H100.", "HSE06 relaxation of the perfect supercell, and band edges in the primitive cell, in our DFT code (144 atoms): 19 s on one H200.", "HSE06 electron–phonon couplings with the band edges in our DFT code (144 atoms): 228 s on one H100.", "DD-r²SCAN in our DFT code: both charges' relaxations, the points of both curves, and the searches for lower electronic states (144 atoms): 515 s on one H100.", "DD-r²SCAN relaxation of the perfect supercell, and band edges in the primitive cell, in our DFT code (144 atoms): 17 s on one H200.", "HISS in our DFT code: both charges' relaxations, the points of both curves, and the searches for lower electronic states (144 atoms): 549 s on one H100.", "HISS relaxation of the perfect supercell, and band edges in the primitive cell, in our DFT code (144 atoms): 49 s on one H200.", "r²SCAN in our DFT code: both charges' relaxations, the points of both curves, and the searches for lower electronic states (144 atoms): 1,549 s on 32 vCPUs (Intel Xeon 6975P-C).", "r²SCAN relaxation of the perfect supercell, and band edges in the primitive cell, in our DFT code (144 atoms): 20 s on 32 vCPUs (AMD EPYC)."]}